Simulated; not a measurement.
{"formula": "Y6InAl", "space_group": "P4/mmm", "property": "electric field gradients and quadrupole couplings", "method": {"name": "r²SCAN", "program": "dft", "known_error": "In our tests on 74 crystals, none a known magnet or with a U, 83 quadrupole couplings lay typically 10% from the measured ones, but small ones can be far off, and in four salts with nearly degenerate d orbitals Fe's Mössbauer splittings were mostly 1.6 to 3 times too large."}, "notes": ["The gradients are for atoms at rest. Vzz is the tensor's principal value of largest size. A coupling is the size of eQVzz/h, for the isotope's tabulated quadrupole moment Q (Stone, IAEA, INDC(NDS)-0833, 2021). A site's number counts its element's sites in the structure's order.", "Spin–orbit coupling is left out, which can move the gradients at and beside In. In our tests it moved some heavy elements' by next to nothing, and Bi's in Bi₂Se₃ by over half.", "The gradients are those of the magnetic state, whose order, uneven filling of the orbitals or slight distortion can give a site a gradient or an asymmetry that the structure's symmetry forbids. Where it makes a site's atoms differ, the largest is given. An NQR line leaves out the hyperfine field of that order, which would split it.", "The remaining notes are on the crystal's structure and ground state.", "r²SCAN can give a metal moments that are too large, or that the real one lacks, and can choose the wrong order."], "caution": "Some of these results are doubtful; see the notes after them.", "structure": {"cell": {"a": 4.837, "c": 9.67}, "sites": [["Y", "1a", 0, 0, 0], ["Y", "1b", 0, 0, 0.5], ["Y", "4i", 0, 0.5, 0.2547], ["In", "1c", 0.5, 0.5, 0], ["Al", "1d", 0.5, 0.5, 0.5]], "relaxed_in": "r²SCAN", "starting_structure": "a calculated one from the Alexandria database"}, "values": {"sites": {"Y1": {"Vzz_1e21_V_per_m2": 1.02, "asymmetry": 0.0}, "Y2": {"Vzz_1e21_V_per_m2": 2.95, "asymmetry": 0.0}, "Y3": {"Vzz_1e21_V_per_m2": 1.95, "asymmetry": 0.02}, "In": {"Vzz_1e21_V_per_m2": 0.93, "asymmetry": 0.0, "isotope": "115In", "quadrupole_coupling_size_MHz": 17.3, "highest_NQR_line_MHz": 2.88}, "Al": {"Vzz_1e21_V_per_m2": -0.19, "asymmetry": 0.0, "Vzz_axis": "along c", "isotope": "27Al", "quadrupole_coupling_size_MHz": 0.673, "highest_NQR_line_MHz": 0.202}}}, "ground_state": {"method": "r²SCAN", "program": "dft", "energy_above_hull_meV_per_atom": 54, "magnetic_order": "ferromagnetic"}, "notes_on_the_results": {"notes": ["By Löwdin's projections, Al's p orbital along the axis of Vzz holds 0.89 electrons, and the two across it 0.88 each on average. These counts move charge from anions to cations, so they compare only between sites with like neighbours, and to about 0.03 electron. In our tests an imbalance of under 0.2 electron followed the gradient poorly.", "At Y1, Y2, Y3 and In, a coarser mesh of k-points may change the gradient by up to a quarter, or by 0.04 × 10²¹ V/m² where it is small."]}, "run_times": {"this_property": ["r²SCAN single point with electric field gradients, 2 runs (8 atoms, spin-polarised): 27 s (968 k-points) and 50 s (1,728 k-points) on 16 vCPUs (AMD EPYC).", "r²SCAN single point (8 atoms, 384 k-points, spin-polarised): 79 s on 4 vCPUs (Intel Xeon).", "Together these used 26 vCPU-minutes."]}}